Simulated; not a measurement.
{"formula": "Ca(OH)2", "space_group": "P-3m1", "property": "relaxed structure and ground state", "method": {"name": "HSEsol", "program": "dft", "in_general": "The crystal is relaxed with density functional theory in a plane-wave PAW code, using HSEsol, a hybrid of PBEsol with a quarter of exact exchange at short range, with spin. DFT starts from a learned potential's guess (PET-MAD or PET-OMat) where that lies near the starting structure, and from the starting structure too where the guess goes far. A few collinear magnetic orders are tried wherever a moment survives, and the relaxation keeps the starting symmetry unless such an order lowers it. All this is at 0 K, for perfectly ordered crystals, without zero-point energy, spin–orbit coupling, a Hubbard U or long-range dispersion forces. Here r²SCAN relaxes each crystal first and searches its magnetic orders. HSEsol then relaxes it again on a coarser k-mesh, and its energy is corrected to the usual mesh by the change that r²SCAN shows between the two. In HSE06, where we tested it, that leaves an error of about 2 meV per atom in an insulator, and up to 20 in a metal. Where both functionals give a crystal no moments and a gap of over 0.15 eV, and r²SCAN shows that the coarser mesh displaces its structure, that is corrected in the same way.", "caveats": ["HSEsol keeps HSE06's screening length, which HSE06's authors chose partly by its agreement with 13 solids' measured band gaps, and this crystal may have been among them."]}, "values": {"volume_Å3_per_atom": 10.5, "density_g_per_cm3": 2.34, "formation_energy_eV_per_atom": -2.003, "band_gap_eV": 5.97, "least_direct_gap_eV": 5.97, "magnetic_order": "none"}, "structure": {"cell": {"a": 3.554, "c": 4.801}, "sites": [["Ca", "1a", 0, 0, 0], ["O", "2d", "1/3", "2/3", 0.2365], ["H", "2d", "1/3", "2/3", 0.4367]], "relaxed_in": "HSEsol", "starting_structure": "a measured one from the Crystallography Open Database", "before_relaxation": {"space_group": "P-3m1", "cell": {"a": 3.589, "c": 4.911}, "sites": [["Ca", "1a", 0, 0, 0], ["O", "2d", "1/3", "2/3", 0.2341], ["H", "2d", "1/3", "2/3", 0.4285]]}}, "measured": ["Measured at an unlisted temperature: a = 3.589 Å and c = 4.911 Å (Acta Crystallographica B 49, 812, 1993; COD 1001769). The relaxed volume is 4.1% smaller. In the measured cell, the relaxed fractional coordinates put every atom within 0.04 Å of its measured place."], "notes_on_the_results": {"notes": ["Relaxed Ca(OH)₂: space group P-3m1, 5 atoms in the primitive cell, 10.50 Å³ per atom, 2.34 g/cm³", "Neighbours: Ca has 6 O at 2.34 Å [CaO₆ octahedron, angles 81 to 99°]. O has 1 H at 0.96 Å and 3 Ca at 2.34 Å. H has 1 O at 0.96 Å, and faces 3 O at 2.58 Å (O–H···O 127°). The shortest Ca–Ca distance is 3.55 Å.", "The strongest bonds, judged by their lengths, form layers, and the shortest contact between those is H–H at 2.14 Å. Between atoms other than H it is O–O at 3.26 Å.", "Formation energy: −2.003 eV per atom, from fcc Ca (space group Fm-3m), O₂ molecules and H₂ molecules.", "Magnetism: no moments.", "r²SCAN had relaxed the crystal to 10.76 Å³ per atom.", "Band gap (HSEsol): 5.97 eV, direct, at Γ. On this structure r²SCAN's gap is 5.00 eV, and direct."]}, "run_times": {"this_calculation": ["r²SCAN single point, 3 runs (5 atoms): from 1 s (72 k-points) to 3 s (864 k-points) on 4 vCPUs (Intel Xeon), summing to 7 s.", "r²SCAN relaxation, 2 runs (5 atoms): 4 s (864 k-points, 2 steps) and 7 s (240 k-points, 10 steps) on 4 vCPUs (Intel Xeon).", "HSEsol relaxation (5 atoms, 72 k-points, 7 steps): 50 s on 16 vCPUs (Intel Xeon).", "r²SCAN single point with band energies, 2 runs (5 atoms, 240 k-points): 2 s (bands at 131 k-points) and 2 s (bands at 3 k-points) on 4 vCPUs (Intel Xeon).", "HSEsol single point (5 atoms, 108 k-points): 4 s on 16 vCPUs (Intel Xeon).", "Together these used 16 vCPU-minutes."]}}